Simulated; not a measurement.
{"subject": "InSb with C on 1.56% of the In sites (2.3×10²⁰ cm⁻³)", "series": ["Dopants on 1.56% of the In sites of InSb (2.3×10²⁰ cm⁻³)", "C on In in InSb"], "host": {"name": "InSb", "space_group": "F-43m", "conventional_vectors_ang": {"a": [6.521, 0.0, 0.0], "b": [0.0, 6.521, 0.0], "c": [0.0, 0.0, 6.521]}, "about": "Its lattice was relaxed beforehand in our DFT code, with r²SCAN+rVV10.", "conduction_edge_at": "Γ", "valence_edge_at": "Γ"}, "cell": {"about": "One neutral dopant in a periodic cell with the undoped lattice, so the dopants form an ordered array, all of them substitutional, with no pairs, clusters or compensating defects. It doesn't show whether so much can be dissolved, or how much of it would be active in a real sample. In particular, one neutral dopant can't form a negative DX centre by taking another's electron.", "formula": "In63Sb64C", "nearest_dopants_apart_ang": 18.4, "vectors_ang": [[0.0, 13.041, 13.041], [13.041, 0.0, 13.041], [13.041, 13.041, 0.0]]}, "structure": {"method": "r²SCAN in VASP 6.6.1 (our patched build), on a k-mesh of 3×3×3, through Γ, with our own optimiser. PBEsol first relaxed 6 starts with no symmetry in a cell of 64 atoms: the dopant on its site, with its neighbours moved out or in, with a bond broken in either of two ways, and shaken. r²SCAN then relaxed the lowest few there, each with the symmetry that it nearly had, and the best once more with no symmetry and a bond stretched. The lowest, and up to three others that might be lower at this concentration, were then relaxed in this cell. A form with less symmetry is taken only if it's lower by about 0.03 eV. In r²SCAN, a dopant whose valence differs from the replaced atom's began with a moment, and unless one is given lost it, or was lower without it. A hybrid's own relaxation, which wasn't run, might trap a carrier that this leaves free.", "site": "In site, beside 4 Sb", "point_group": "-43m", "keeps_the_site's_symmetry": true, "dopant's_move_ang": 0.0, "bonds_ang": ["Sb 2.347", "Sb 2.347", "Sb 2.347", "Sb 2.347"], "the_replaced_atom's_bonds_ang": ["Sb 2.824", "Sb 2.824", "Sb 2.824", "Sb 2.824"], "atoms_near_the_dopant_ang": ["C 0.000 0.000 0.000", "Sb 1.355 -1.355 -1.355", "Sb -1.355 -1.355 1.355", "Sb 1.355 1.355 1.355", "Sb -1.355 1.355 -1.355"]}, "lattice_strain": {"method": "r²SCAN in VASP 6.6.1 (our patched build): the doped cell's stress, less the undoped cell's and corrected for the plane waves' cutoff and the forces left on its atoms, over the host's stiffness. This is the strain that would free the cell, to first order, averaged over the dopant's orientations. It includes the free carriers' own effect. The bands below are at the undoped lattice, and the gap's further change is the undoped host's under this strain, in r²SCAN.", "known_error": "Against measured lattices, for 17 dopants in Si, Ge, diamond, GaAs, GaSb and two oxides, the median error in the strain over the dopants' density was 0.25 Å³, or 9%, with every sign right, which passed our check. In those oxides, Nb's in SrTiO₃ was 1% too large, and Sn's in In₂O₃ 37% too small. It has no layered host.", "mean_linear_strain_percent": -0.291, "linear_strain_over_the_dopants'_density_ang3": -12.89, "gap's_further_change_eV": 0.053}, "bands": {"method": "Each method is a self-consistent run in VASP 6.6.1 (our patched build) on the structure above, with a Gaussian smearing of 0.08 eV and no spin–orbit coupling. Our own script unfolds its orbitals by projecting them on the host's Bloch states. A doped cell's band edge is where most of the weight of the host's edge state has gone, so the dopant's own states may lie in the gap beyond it. Where the dopant splits degenerate states, an edge or valley is the mean of those that fold onto one k-point of the cell. Changes are from the same cell with no dopant, and an edge's own shift is against the mean potential at the cores of the host's atoms beyond the dopant's neighbours. A share on an atom is that of the weight within all the atoms' spheres. Carriers count as free where over half of their orbital (or 35%, if that gives a whole number of them) lies on the host's few states nearest the edge, or nearly all on its nearest dozen, and the edge itself holds some. Two filled orbitals that share one such state evenly count as one. The plane waves reach 430 eV, with the PAW files C_GW, In_d_GW and Sb_GW.", "known_error": "Which of a dopant's carriers are bound, and its own levels, weren't checked against measurements, and one dopant in a cell can't be a mixture of charge states. Mo on 6.25% of In₂O₃'s In sites has no free electrons here in HSE06, though measured Mo-doped films have 2 to 5×10²⁰ cm⁻³. In our tests on F in ZnO and Al in Si, a cutoff of 620 eV with finer grids moved the meta-GGAs' change of gap, Fermi level and mass by at most 1%. For Al in 54 atoms of Si, a finer k-mesh moved HSE06's by 3%, 1% and under 1%. The array's shape matters. For 147 dopants in two shapes of cell, scaled to one concentration, r²SCAN's change of gap differed by a median of 0.012 eV (28% of it), and for one in ten by over 0.04 eV, or more than its own size. ", "r²SCAN, a meta-GGA": {"k_mesh": "3×3×3, through Γ", "spin": "It was started with a moment, and lost it.", "outcome": "It gives no free carriers to the host's bands. The Fermi level lies in a partly filled band of the dopant's own making.", "conduction_edge": {"note": "It isn't well defined, since the dopant spreads its weight over levels that lie well apart.", "split_between": [{"shift_eV": -0.449, "weight_percent": 45}, {"shift_eV": 0.277, "weight_percent": 50}]}, "valence_edge": {"shift_eV": -0.013, "weight_kept_percent": 97, "on_the_dopant_percent": 0.2}, "conduction_band_at_the_level_that_one_electron_for_each_dopant_would_reach": {"slope_over_the_undoped_band's": 0.84, "at_each_pair_of_k_points": [0.85, 0.85, 0.84], "with_only_the_seven_nearest_put_down_to_the_array": 0.82, "with_the_array's_own_slowing": 0.81, "weight_kept_percent": 87, "on_the_dopant_percent": 1.7, "mostly_in_its_shell": "p", "on_the_replaced_atom_when_undoped_percent": 0.8}}, "TASK, a meta-GGA made for band gaps": {"k_mesh": "3×3×3, through Γ", "spin": "It was started with a moment, and lost it.", "outcome": "It gives no free carriers to the host's bands. The Fermi level lies in a partly filled band of the dopant's own making.", "conduction_edge": {"note": "It isn't well defined, since the dopant spreads its weight over levels that lie well apart.", "split_between": [{"shift_eV": -0.527, "weight_percent": 44}, {"shift_eV": 0.305, "weight_percent": 52}]}, "valence_edge": {"shift_eV": -0.012, "weight_kept_percent": 97, "on_the_dopant_percent": 0.2}}, "LAK, a meta-GGA made for gaps and bonding": {"k_mesh": "3×3×3, through Γ", "spin": "It was started with a moment, and lost it.", "outcome": "It gives no free carriers to the host's bands. The Fermi level lies in a partly filled band of the dopant's own making.", "conduction_edge": {"note": "It isn't well defined, since the dopant spreads its weight over levels that lie well apart.", "split_between": [{"shift_eV": -0.524, "weight_percent": 38}, {"shift_eV": 0.228, "weight_percent": 58}]}, "valence_edge": {"shift_eV": -0.012, "weight_kept_percent": 97, "on_the_dopant_percent": 0.2}, "conduction_band_at_the_level_that_one_electron_for_each_dopant_would_reach": {"slope_over_the_undoped_band's": 0.83, "at_each_pair_of_k_points": [0.82, 0.82, 0.81, 0.86], "with_only_the_seven_nearest_put_down_to_the_array": 0.8, "with_the_array's_own_slowing": 0.77, "weight_kept_percent": 87, "on_the_dopant_percent": 1.9, "mostly_in_its_shell": "p", "on_the_replaced_atom_when_undoped_percent": 0.8}}, "no_result": {"HSE06": "It wasn't run in this cell."}}, "run_times": ["PBEsol relaxation of a doped cell in VASP, 6 runs (64 atoms): 218 to 527 s each on 16 vCPUs (AMD EPYC, Intel Xeon).", "r²SCAN relaxation of a doped cell in VASP, 4 runs (64 to 128 atoms): 1,407 to 10,951 s each on 32 vCPUs (AMD EPYC, Intel Xeon).", "r²SCAN bands of the doped cell in VASP, 2 runs (128 atoms): 8,123 to 21,202 s each on 32 vCPUs (AMD EPYC, Intel Xeon).", "r²SCAN bands of the undoped cell in VASP (128 atoms): 8,755 s on 32 vCPUs (AMD EPYC).", "TASK bands of the doped cell in VASP (128 atoms): 16,665 s on 32 vCPUs (AMD EPYC).", "TASK bands of the undoped cell in VASP (128 atoms): 7,774 s on 32 vCPUs (AMD EPYC).", "LAK bands of the doped cell in VASP (128 atoms): 20,037 s on 32 vCPUs (Intel Xeon).", "LAK bands of the undoped cell in VASP (128 atoms): 6,237 s on 32 vCPUs (AMD EPYC).", "r²SCAN stress of the doped cell in VASP (128 atoms): 21,795 s on 32 vCPUs (AMD EPYC).", "r²SCAN stress of the undoped cell in VASP (128 atoms): 7,283 s on 32 vCPUs (Intel Xeon)."]}